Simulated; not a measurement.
{"formula": "PuP4O12", "space_group": "C2/m", "property": "Bader charges", "method": {"name": "r²SCAN+U (U = 1 eV on Pu), with Bader's analysis of the density", "program": "our DFT code", "known_error": "In our tests on over 100 crystals, our DFT code's and VASP's mean charges of an element differed by 0.01 e in the median, and by about 0.3 e at most, in perchlorates, where our DFT code's match a calculation with all the electrons."}, "notes": ["Sites are numbered by element in the order of the structure's list, and are given only where an element's atoms differ by 0.05 e or more.", "A Bader charge is not an oxidation state: in a salt it's usually smaller, and in an alloy it also counts how the atoms share the space.", "Our own script averages the atoms' charges, and gives any maximum of the density on a bond between two like atoms of a non-metal or metalloid to those atoms.", "The values leave out spin–orbit coupling.", "The remaining notes are on the crystal's structure and ground state.", "r²SCAN+U can choose the wrong magnetic order, or give one to a crystal that really has none."], "caution": "The crystal's structure or ground state is in some doubt; see the notes after the results.", "structure": {"cell": {"a": 11.759, "b": 12.848, "c": 8.288, "beta": 134.4}, "sites": [["Pu", "4g", 0, 0.2165, 0], ["P", "8j", 0.1178, 0.3868, 0.4689], ["P", "8j", 0.1427, 0.1164, 0.7536], ["O", "4h", 0, 0.1532, 0.5], ["O", "4h", 0, 0.3874, 0.5], ["O", "4i", 0.173, 0, 0.7232], ["O", "4i", 0.4111, 0, 0.6353], ["O", "8j", 0.0613, 0.3095, 0.2936], ["O", "8j", 0.0943, 0.1166, 0.8778], ["O", "8j", 0.2156, 0.1208, 0.3071], ["O", "8j", 0.2164, 0.3209, 0.1539]], "relaxed_in": "r²SCAN+U (U = 1 eV on Pu)", "starting_structure": "a guess, made by putting other elements into another crystal's structure, and relaxing or resizing it with learned potentials"}, "values": {"mean_charges_e": {"Pu": 2.84, "P": 3.9, "O": -1.54}, "charges_of_unlike_sites_e": {"O1": -1.61, "O2": -1.63, "O3": -1.61, "O4": -1.59, "O5": -1.51, "O6": -1.5, "O7": -1.5, "O8": -1.51}, "mean_basin_volumes_Å3": {"Pu": 15.1, "P": 2.8, "O": 16.0}}, "ground_state": {"method": "r²SCAN+U", "program": "our DFT code", "energy_above_hull_meV_per_atom": 0, "magnetic_order": "ferromagnetic", "kind_of_order_is_decided_in_this_method": false}, "notes_on_the_results": {"notes": ["The basins leave out 2% of the cell, where the density is under 0.001 electrons per bohr³.", "The remaining notes are on the crystal's structure and ground state.", "The ground state's moments on plutonium are the spins alone, without the orbital moments that spin–orbit coupling brings. The real moments on plutonium, and their order, may be quite different, or they may vanish.", "The magnetic order is undecided, since the lowest states are too close to rank with confidence.", "An order of the f orbitals shifts atoms by up to 0.09 Å, which is averaged out in the structure that is given."]}, "run_times": {"this_property": ["Our DFT code, r²SCAN+U single point with Bader charges (34 atoms, 120 k-points, spin-polarised): 3.7 min on 16 vCPUs (Intel Xeon)."]}}